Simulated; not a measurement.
{"formula": "C13H10ClNO3S", "space_group": "P-1", "property": "band gap", "method": {"name": "HSE06, without phonons or spin–orbit coupling, but for the values that name the coupling", "program": "dft", "known_error": "In our tests on crystals of molecules or rare-gas atoms, HSE06's gap was 2 to 4.6 eV narrower than our G₀W₀'s and 3.8 narrower than one measured band gap, though 0.3 above one edge of absorption."}, "notes": ["HSE06's band edges were sought on its k-mesh, at points where the ground state's bands lie at or near their edges, and where its own levels pointed to a narrower gap. So a place that symmetry doesn't fix is usually taken from those bands, and is only rough.", "Coordinates of k are in the reciprocal axes of the conventional cell."], "values": {"band_gap_eV": 4.56, "gap_type": "indirect, but nearly direct", "valence_top_at": "zone-boundary point k = (0.5, 0.5, 0)", "conduction_bottom_at": "near k = (0.06, 0.31, −0.11)", "least_direct_gap_eV": 4.58, "least_direct_gap_at": "zone-boundary point k = (0.5, 0.5, 0)", "band_gap_with_spin_orbit_eV": 4.56}, "structure": {"cell": {"a": 7.891, "b": 9.135, "c": 9.392, "alpha": 75.23, "beta": 66.5, "gamma": 78.83}, "sites": [["C", "2i", 0.0345, 0.0126, 0.2078], ["C", "2i", 0.0379, 0.1427, 0.2574], ["C", "2i", 0.1029, 0.8173, 0.6081], ["C", "2i", 0.1072, 0.0811, 0.7036], ["C", "2i", 0.1441, 0.5546, 0.1555], ["C", "2i", 0.1675, 0.6492, 0.009], ["C", "2i", 0.2446, 0.0447, 0.5654], ["C", "2i", 0.2446, 0.9115, 0.519], ["C", "2i", 0.2716, 0.546, 0.2258], ["C", "2i", 0.3158, 0.7371, 0.9329], ["C", "2i", 0.392, 0.8751, 0.3707], ["C", "2i", 0.4226, 0.633, 0.1492], ["C", "2i", 0.4424, 0.73, 0.0035], ["H", "2i", 0.0258, 0.4889, 0.2166], ["H", "2i", 0.0666, 0.6557, 0.956], ["H", "2i", 0.1001, 0.716, 0.5693], ["H", "2i", 0.1426, 0.9849, 0.0999], ["H", "2i", 0.1114, 0.181, 0.7438], ["H", "2i", 0.1504, 0.2135, 0.1902], ["H", "2i", 0.354, 0.1175, 0.4927], ["H", "2i", 0.3325, 0.8131, 0.82], ["H", "2i", 0.4175, 0.6495, 0.4927], ["H", "2i", 0.4456, 0.198, 0.0522], ["O", "2i", 0.2723, 0.2748, 0.8805], ["O", "2i", 0.3622, 0.5158, 0.6923], ["O", "2i", 0.4491, 0.9678, 0.2489], ["N", "2i", 0.462, 0.7215, 0.385], ["S", "2i", 0.415, 0.3646, 0.7658], ["Cl", "2i", 0.2349, 0.4279, 0.4092]], "relaxed_in": "r²SCAN+rVV10", "starting_structure": "a measured one from the Crystallography Open Database"}, "ground_state": {"method": "r²SCAN+rVV10", "program": "dft", "energy_above_hull_meV_per_atom": 286, "band_gap_eV": 3.8, "magnetic_order": "none"}, "notes_on_the_results": {"notes": ["Spin–orbit coupling doesn't change the gap in r²SCAN on this structure, and so is taken not to change HSE06's.", "The remaining notes are on the crystal's structure and ground state.", "Its volume ends 6% smaller than in the measured structure from which it began. The calculation leaves out thermal and zero-point expansion."]}, "run_times": {"this_property": ["HSE06 single point with band energies (58 atoms, 12 k-points, bands at 7 k-points): 84 s on 16 vCPUs (Intel Xeon).", "r²SCAN single point, 2 runs (58 atoms): 10 s (18 k-points) and 21 s (72 k-points) on 16 vCPUs.", "r²SCAN single point with band energies, 3 runs (58 atoms, 18 k-points): from 9 s (bands at 15 k-points) to 41 s (bands at 77 k-points) on 16 vCPUs, summing to 78 s.", "r²SCAN+SOC single point with band energies (58 atoms, 18 k-points, with a search for the band edges over many further k-points): 46 s on 16 vCPUs (Intel Xeon).", "Together these used 64 vCPU-minutes.", "Of these, the runs added for a study of the band edges with spin–orbit coupling (methods run: r²SCAN, r²SCAN+SOC) used 41 vCPU-minutes.", "A calculation may also rest on runs that weren't added for it."]}}